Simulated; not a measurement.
{"formula": "KHCO2", "space_group": "Cmcm", "property": "band gap", "method": {"name": "HSE06, without phonons or spin–orbit coupling, but for the values that name the coupling", "program": "dft"}, "notes": ["Coordinates of k are in the reciprocal axes of the conventional cell."], "structure": {"cell": {"a": 5.895, "b": 6.75, "c": 6.88}, "sites": [["K", "4a", 0, 0, 0], ["H", "4c", 0, 0.4375, 0.25], ["C", "4c", 0, 0.6016, 0.25], ["O", "8g", 0.1897, 0.6872, 0.25]], "relaxed_in": "r²SCAN", "starting_structure": "a calculated one from the Materials Project"}, "values": {"band_gap_eV": 6.13, "gap_type": "direct", "valence_top_at": "zone-boundary point k = (0, 1, 0)", "conduction_bottom_at": "zone-boundary point k = (0, 1, 0)", "least_direct_gap_eV": 6.13, "band_gap_with_spin_orbit_eV": 6.13}, "ground_state": {"method": "r²SCAN", "program": "dft", "energy_above_hull_meV_per_atom": 96, "band_gap_eV": 4.79, "magnetic_order": "none"}, "notes_on_the_results": {"notes": ["Spin–orbit coupling doesn't change the gap in r²SCAN on this structure, and so is taken not to change HSE06's."], "on_the_method": {"known_error": "In our tests on 19 crystals other than halides to which it gave over 6 eV, HSE06 missed the measured gap, mostly an edge of absorption, by 0.65 eV on average, and was usually too narrow."}}, "run_times": {"this_property": ["HSE06 single point with band energies (10 atoms, 63 k-points, bands at 4 k-points): 11 s on 16 vCPUs (AMD EPYC).", "r²SCAN+SOC single point with band energies (10 atoms, 72 k-points, with a search for the band edges over many further k-points): 7 s on 16 vCPUs (AMD EPYC).", "Together these used 4.8 vCPU-minutes.", "Of these, the runs added for a study of the band edges with spin–orbit coupling (methods run: r²SCAN+SOC) used 1.9 vCPU-minutes.", "A calculation may also rest on runs that weren't added for it."]}}